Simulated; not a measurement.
{"material": "amorphous Ti₀.₉Zr₀.₁O₂ on monolayer MoS₂", "family": "amorphous insulators on monolayer channels", "design": {"channel": "MoS2", "host": "Ti", "guest": "Zr", "share": 0.1, "nitrogen": 0}, "what": "one periodic stack of amorphous Ti₀.₉Zr₀.₁O₂ and monolayer MoS₂, with two interfaces", "formula": "Mo12Ti34Zr4H8O80S24", "method": "A stack is periodic, with one perfect trigonal prismatic sheet of 12 formula units between the two faces of a film of the insulator. The film was melted and quenched alone by the learned potential PET-MAD, with every mass set to 25 u, and four hydrogens on each face, which extra anions balance (two H₂O in an oxide). Restraints kept it within 21 Å, the anions apart, and each hydrogen on an anion near its face. That potential, with D3's dispersion, laid the sheet on the film and set the stack's height. Then r²SCAN+rVV10 relaxed its atoms for up to about eight steps at Γ, and r²SCAN at one other k-point lined up the sheet and the film's middle by the potentials at their atoms. The insulator's edges are medians over 6 cells of the glass alone, which PET-MAD quenched and r²SCAN relaxed. They are from PBE0 with 1/ε∞ of exact exchange, in one snapshot of PET-MAD's zero-point and 300 K vibrations. The sheet is cut from the 2H crystal, as r²SCAN+rVV10 relaxes that. Its edges are the free sheet's in HSE06, each moved as spin–orbit coupling moves r²SCAN's. The code is our DFT code, but for the crystal, the spin–orbit shifts and the glass's ε∞, which are VASP's.", "check_against_measurements": {"summary": "This method failed its check, against 20 barriers for holes by photoemission on MoS₂ and WS₂ of one or more layers. A change of insulator was 1.31 eV off (root mean square), where 0.5 was allowed and predicting no change gives 1.28. The values were 1.0 eV off, and the worst, one each of TiO₂ and ZnO, 2.5 eV. Three changes of channel on silica were 0.95 eV off, against 0.57. Six conduction edges by internal photoemission were from 0.4 eV too low to 1.4 eV too high. These figures are from before hydrogen was tethered to the anions in the melt. The channel's gap, which the barrier for electrons subtracts, is unchecked, as are the density, the permittivity and the bonds.", "properties": {}}, "caveats": ["The barriers rest on the dipoles of the film's faces, which the potential and the assumed amount of hydrogen set, and the standard errors leave that out. The potential feels no long-range field, and nothing keeps a film unpolarised. So a stack's barriers are for the film's middle, between faces whose own can differ by 2 eV. An insulator that is grown on a sheet may meet it quite differently, and its screening of the sheet's gap isn't included.", "A stack has a gap if r²SCAN gives it over 0.3 eV at its one k-point. The others are averaged in, and the mean is unsound if they are the majority.", "By our own rule, a cell is partly crystallised if its cations' strongest Bragg peak is over half a perfect crystal's. Glassy ones have 0.15 to 0.4 of it, and some lie between.", "The hybrid's gaps of these glasses can miss those of real films by about 2 eV either way. Silica's is 9.9 eV against a measured 8.9 (Afanas'ev and Stesmans, 2000).", "The quick quench leaves defects in some films, such as molecules of water, or silicon with under four anions."], "against_photoemission": "This very pair wasn't compared. In the check's TiO₂ on monolayer MoS₂, the barrier for holes is within 0.1 eV of one group's measured value. In the check's TiO₂ on multilayer MoS₂, the barrier for holes is 2.49 eV above one group's measured value. Those two groups' measurements conflict by about 2.5 eV, once the calculated change with thickness is allowed for. This design may miss by another amount.", "this_stack": {"electron_barrier_ev": 0.615, "hole_barrier_ev": 2.132, "r2scan_gap_at_one_k_point_ev": 1.749}, "mean_of_all_stacks": {"electron_barrier_ev": 0.521, "hole_barrier_ev": 2.227, "percent_with_a_gap": 100.0}, "partly_crystallised": false, "strongest_bragg_peak_of_the_cations": 0.247, "closest_pair_across_without_hydrogen": {"atoms": "S–O", "angstrom": 2.84}, "hydrogens_on_no_anion": 0, "oxygens_with_two_or_more_hydrogens": 0, "quench_ps": 14.4, "structure_from_learned_potential": {"lattice_angstrom": [[11.0, 0.0, 0.0], [-5.5, 9.526, 0.0], [0.0, 0.0, 24.729]], "sites_fractional": [["Mo", 0.1694, 0.6604, 0.0483], ["S", 0.8356, 0.3268, 0.985], ["S", 0.8343, 0.3252, 0.1094], ["Mo", 0.3359, 0.9946, 0.0483], ["S", 0.0033, 0.6618, 0.9856], ["S", 0.0027, 0.6596, 0.1115], ["Mo", 0.1698, 0.1607, 0.0484], ["S", 0.839, 0.8271, 0.9871], ["S", 0.8363, 0.8274, 0.1118], ["Mo", 0.3356, 0.4932, 0.0482], ["S", 0.003, 0.1595, 0.9853], ["S", 0.0032, 0.1616, 0.1112], ["Mo", 0.5027, 0.8277, 0.0482], ["S", 0.17, 0.4941, 0.9852], ["S", 0.1691, 0.4935, 0.1109], ["Mo", 0.5016, 0.3266, 0.0482], ["S", 0.169, 0.9939, 0.9858], ["S", 0.1706, 0.9953, 0.1116], ["Mo", 0.6696, 0.6603, 0.0488], ["S", 0.3355, 0.3268, 0.9854], ["S", 0.336, 0.3278, 0.1112], ["Mo", 0.8363, 0.9941, 0.0486], ["S", 0.5031, 0.6606, 0.9857], ["S", 0.5019, 0.6606, 0.1111], ["Mo", 0.6672, 0.1595, 0.0476], ["S", 0.3361, 0.828, 0.9853], ["S", 0.336, 0.8279, 0.1111], ["Mo", 0.8358, 0.4939, 0.048], ["S", 0.5011, 0.1605, 0.9851], ["S", 0.5022, 0.1608, 0.1109], ["Mo", 0.0044, 0.8276, 0.0493], ["S", 0.6687, 0.494, 0.9855], ["S", 0.669, 0.4932, 0.1111], ["Mo", 0.0031, 0.3267, 0.0477], ["S", 0.6695, 0.9942, 0.9855], ["S", 0.6687, 0.9946, 0.1111], ["O", 0.951, 0.8729, 0.5887], ["O", 0.6074, 0.5899, 0.3409], ["Ti", 0.1111, 0.0653, 0.5712], ["O", 0.4537, 0.7188, 0.4965], ["O", 0.8402, 0.614, 0.4272], ["Ti", 0.9361, 0.4557, 0.2918], ["O", 0.5637, 0.9076, 0.6951], ["Ti", 0.3296, 0.5349, 0.4792], ["Ti", 0.5123, 0.8532, 0.5451], ["O", 0.9962, 0.4789, 0.727], ["O", 0.5623, 0.6257, 0.6827], ["Ti", 0.1518, 0.482, 0.3787], ["O", 0.3083, 0.911, 0.6408], ["O", 0.4559, 0.2513, 0.5676], ["Ti", 0.0812, 0.9988, 0.3813], ["O", 0.9464, 0.4588, 0.2193], ["Ti", 0.7359, 0.5421, 0.3643], ["O", 0.2837, 0.9967, 0.8258], ["O", 0.8167, 0.2142, 0.6632], ["O", 0.1905, 0.3577, 0.7247], ["O", 0.8062, 0.8441, 0.6861], ["O", 0.3499, 0.1389, 0.6787], ["O", 0.0723, 0.88, 0.6968], ["Zr", 0.7785, 0.0199, 0.6936], ["O", 0.9354, 0.5242, 0.4996], ["O", 0.839, 0.3917, 0.5937], ["O", 0.6912, 0.2656, 0.5185], ["Ti", 0.9242, 0.7887, 0.6571], ["Ti", 0.8474, 0.9611, 0.8362], ["O", 0.0035, 0.3318, 0.3398], ["O", 0.8705, 0.5705, 0.314], ["O", 0.8886, 0.8853, 0.3797], ["O", 0.0834, 0.3962, 0.6243], ["O", 0.6134, 0.4315, 0.5026], ["O", 0.5613, 0.0181, 0.8515], ["Ti", 0.3833, 0.8133, 0.6786], ["O", 0.0869, 0.6538, 0.593], ["O", 0.2954, 0.8424, 0.7427], ["O", 0.3668, 0.1436, 0.4647], ["O", 0.7379, 0.9087, 0.7734], ["O", 0.3569, 0.4386, 0.6408], ["O", 0.9735, 0.9052, 0.829], ["Ti", 0.517, 0.8889, 0.3657], ["O", 0.3349, 0.6148, 0.4079], ["O", 0.6762, 0.5463, 0.5969], ["Ti", 0.8004, 0.8935, 0.5525], ["O", 0.7728, 0.2964, 0.3098], ["O", 0.7756, 0.8018, 0.487], ["O", 0.1334, 0.4467, 0.8152], ["O", 0.1346, 0.3851, 0.4423], ["O", 0.1384, 0.5765, 0.3078], ["O", 0.2422, 0.2824, 0.8424], ["Ti", 0.4199, 0.968, 0.8014], ["O", 0.8253, 0.0267, 0.6118], ["Ti", 0.0122, 0.4788, 0.5602], ["O", 0.9529, 0.2741, 0.5289], ["O", 0.1468, 0.11, 0.7562], ["O", 0.9435, 0.1772, 0.7369], ["Ti", 0.461, 0.6138, 0.3544], ["O", 0.2373, 0.0071, 0.5706], ["Ti", 0.8646, 0.5558, 0.7431], ["Ti", 0.5408, 0.2714, 0.7191], ["O", 0.8631, 0.0985, 0.4281], ["Ti", 0.1008, 0.2703, 0.8013], ["O", 0.9448, 0.1482, 0.8436], ["O", 0.0341, 0.6847, 0.7868], ["O", 0.3029, 0.6286, 0.7089], ["O", 0.1346, 0.8797, 0.4135], ["O", 0.4001, 0.4305, 0.4466], ["Zr", 0.1809, 0.6235, 0.7756], ["Ti", 0.6724, 0.7239, 0.7461], ["O", 0.62, 0.7655, 0.5832], ["O", 0.9747, 0.0432, 0.5187], ["O", 0.5973, 0.7973, 0.4014], ["O", 0.7204, 0.8575, 0.8884], ["O", 0.1186, 0.1381, 0.4248], ["O", 0.7799, 0.6605, 0.7699], ["O", 0.6983, 0.9846, 0.5225], ["Zr", 0.1132, 0.9062, 0.7785], ["O", 0.4147, 0.487, 0.5456], ["O", 0.166, 0.076, 0.3169], ["O", 0.6408, 0.3792, 0.3975], ["O", 0.673, 0.0363, 0.3457], ["Ti", 0.3926, 0.5128, 0.7214], ["Ti", 0.0199, 0.2012, 0.4717], ["O", 0.1985, 0.5027, 0.5369], ["Zr", 0.773, 0.1704, 0.577], ["Ti", 0.7759, 0.8991, 0.429], ["O", 0.4531, 0.7482, 0.3146], ["O", 0.1396, 0.1787, 0.6303], ["O", 0.2121, 0.2464, 0.5303], ["Ti", 0.9951, 0.3342, 0.6913], ["O", 0.3976, 0.923, 0.52], ["O", 0.4958, 0.6142, 0.778], ["O", 0.0891, 0.5978, 0.4072], ["Ti", 0.7485, 0.3988, 0.4619], ["Ti", 0.2387, 0.8158, 0.5735], ["O", 0.5148, 0.1172, 0.7545], ["O", 0.8218, 0.3105, 0.4223], ["O", 0.2945, 0.4451, 0.3335], ["Ti", 0.5379, 0.5814, 0.6058], ["Ti", 0.8189, 0.2157, 0.3642], ["O", 0.5633, 0.0571, 0.5988], ["Ti", 0.309, 0.9585, 0.4597], ["Ti", 0.4175, 0.317, 0.4959], ["Ti", 0.0257, 0.6823, 0.4484], ["O", 0.4074, 0.935, 0.4065], ["Ti", 0.6559, 0.3748, 0.5748], ["Ti", 0.2409, 0.2138, 0.7], ["O", 0.3401, 0.7614, 0.8295], ["O", 0.7075, 0.3913, 0.7526], ["O", 0.3727, 0.755, 0.6006], ["Ti", 0.4271, 0.106, 0.6157], ["Ti", 0.2262, 0.3792, 0.5856], ["O", 0.5962, 0.2815, 0.6474], ["O", 0.152, 0.795, 0.5017], ["O", 0.8646, 0.6067, 0.6748], ["O", 0.4222, 0.3522, 0.7331], ["H", 0.8652, 0.402, 0.1972], ["H", 0.1756, 0.6761, 0.3103], ["H", 0.1579, 0.0278, 0.2835], ["H", 0.2757, 0.3518, 0.3256], ["H", 0.2652, 0.2086, 0.8422], ["H", 0.6458, 0.1081, 0.8496], ["H", 0.3838, 0.7424, 0.8595], ["H", 0.6901, 0.7595, 0.893]]}, "structure_after_r2scan": {"lattice_angstrom": [[11.0, 0.0, 0.0], [-5.5, 9.526, 0.0], [0.0, 0.0, 24.729]], "sites_fractional": [["Mo", 0.1734, 0.6212, 0.0445], ["S", 0.8395, 0.2881, 0.9812], ["S", 0.8393, 0.2877, 0.1061], ["Mo", 0.34, 0.9551, 0.0446], ["S", 0.0073, 0.6225, 0.9814], ["S", 0.0071, 0.6209, 0.108], ["Mo", 0.1734, 0.1216, 0.0446], ["S", 0.8415, 0.7877, 0.983], ["S", 0.8402, 0.7885, 0.1084], ["Mo", 0.3399, 0.4549, 0.0445], ["S", 0.0065, 0.1207, 0.9813], ["S", 0.0071, 0.1224, 0.1078], ["Mo", 0.5069, 0.7886, 0.0449], ["S", 0.1738, 0.455, 0.981], ["S", 0.1731, 0.4545, 0.1076], ["Mo", 0.5065, 0.2884, 0.0446], ["S", 0.1731, 0.9546, 0.9815], ["S", 0.1742, 0.9556, 0.1081], ["Mo", 0.6732, 0.6215, 0.0452], ["S", 0.3398, 0.2881, 0.9813], ["S", 0.34, 0.2885, 0.1078], ["Mo", 0.84, 0.9553, 0.0451], ["S", 0.5071, 0.622, 0.9817], ["S", 0.5061, 0.6214, 0.108], ["Mo", 0.6719, 0.1211, 0.0446], ["S", 0.3406, 0.7885, 0.9814], ["S", 0.3396, 0.7881, 0.1077], ["Mo", 0.8401, 0.4559, 0.0443], ["S", 0.506, 0.1218, 0.9812], ["S", 0.506, 0.1217, 0.1079], ["Mo", 0.0076, 0.7882, 0.0454], ["S", 0.6731, 0.4556, 0.9814], ["S", 0.6735, 0.4547, 0.1079], ["Mo", 0.0074, 0.2883, 0.0441], ["S", 0.6732, 0.9562, 0.9824], ["S", 0.673, 0.9552, 0.1082], ["O", 0.9473, 0.8914, 0.5892], ["O", 0.589, 0.5555, 0.3329], ["Ti", 0.1109, 0.0851, 0.5742], ["O", 0.4467, 0.749, 0.4954], ["O", 0.8362, 0.6195, 0.4203], ["Ti", 0.9074, 0.3986, 0.2924], ["O", 0.5623, 0.9208, 0.6974], ["Ti", 0.3291, 0.5603, 0.48], ["Ti", 0.5129, 0.8802, 0.5475], ["O", 0.9967, 0.4984, 0.728], ["O", 0.564, 0.6443, 0.6829], ["Ti", 0.1421, 0.4864, 0.3782], ["O", 0.3055, 0.9293, 0.6412], ["O", 0.4521, 0.268, 0.5665], ["Ti", 0.0936, 0.0312, 0.3838], ["O", 0.9221, 0.3912, 0.2214], ["Ti", 0.7264, 0.5243, 0.3605], ["O", 0.2945, 0.0221, 0.8252], ["O", 0.816, 0.2354, 0.6671], ["O", 0.1953, 0.378, 0.7255], ["O", 0.8028, 0.861, 0.6857], ["O", 0.3504, 0.1579, 0.6776], ["O", 0.07, 0.8998, 0.6959], ["Zr", 0.7797, 0.0394, 0.6959], ["O", 0.9317, 0.5416, 0.4988], ["O", 0.8392, 0.414, 0.5953], ["O", 0.6885, 0.2813, 0.5222], ["Ti", 0.9202, 0.8056, 0.657], ["Ti", 0.8566, 0.975, 0.8363], ["O", 0.9875, 0.3168, 0.3493], ["O", 0.8432, 0.5175, 0.3104], ["O", 0.9031, 0.9148, 0.3727], ["O", 0.082, 0.4165, 0.6256], ["O", 0.611, 0.4455, 0.5013], ["O", 0.5683, 0.0311, 0.8501], ["Ti", 0.3824, 0.8322, 0.6794], ["O", 0.0828, 0.6741, 0.5941], ["O", 0.2918, 0.8635, 0.7433], ["O", 0.3707, 0.1636, 0.4632], ["O", 0.7466, 0.9293, 0.7735], ["O", 0.3564, 0.4662, 0.6395], ["O", 0.9823, 0.9203, 0.8275], ["Ti", 0.4886, 0.8329, 0.3809], ["O", 0.3255, 0.6319, 0.4078], ["O", 0.6736, 0.5659, 0.5957], ["Ti", 0.8007, 0.9174, 0.5505], ["O", 0.748, 0.237, 0.3144], ["O", 0.7871, 0.8418, 0.4834], ["O", 0.1287, 0.4633, 0.8163], ["O", 0.1358, 0.4078, 0.4467], ["O", 0.1121, 0.5472, 0.3054], ["O", 0.2526, 0.3088, 0.8404], ["Ti", 0.4256, 0.9867, 0.8011], ["O", 0.8274, 0.0489, 0.6146], ["Ti", 0.0092, 0.4996, 0.5606], ["O", 0.9552, 0.2966, 0.5325], ["O", 0.1512, 0.1289, 0.7568], ["O", 0.9491, 0.1965, 0.738], ["Ti", 0.4548, 0.576, 0.3631], ["O", 0.231, 0.0194, 0.5698], ["Ti", 0.8654, 0.5752, 0.7433], ["Ti", 0.5433, 0.2895, 0.7183], ["O", 0.872, 0.1077, 0.434], ["Ti", 0.103, 0.2893, 0.8029], ["O", 0.9524, 0.163, 0.8451], ["O", 0.035, 0.7041, 0.7869], ["O", 0.3028, 0.6493, 0.7105], ["O", 0.1334, 0.9012, 0.4156], ["O", 0.4061, 0.4587, 0.4427], ["Zr", 0.18, 0.6413, 0.7774], ["Ti", 0.6732, 0.7426, 0.7467], ["O", 0.6197, 0.7864, 0.5815], ["O", 0.9778, 0.0693, 0.5243], ["O", 0.5896, 0.7462, 0.4071], ["O", 0.7261, 0.8563, 0.8846], ["O", 0.1268, 0.1618, 0.4305], ["O", 0.7796, 0.6782, 0.7706], ["O", 0.6982, 0.0113, 0.5267], ["Zr", 0.1247, 0.9269, 0.7766], ["O", 0.4159, 0.5107, 0.5435], ["O", 0.1898, 0.1407, 0.3246], ["O", 0.6324, 0.3723, 0.3995], ["O", 0.6679, 0.99, 0.3718], ["Ti", 0.3953, 0.5338, 0.7216], ["Ti", 0.026, 0.2239, 0.4763], ["O", 0.2002, 0.5291, 0.539], ["Zr", 0.7744, 0.1922, 0.5813], ["Ti", 0.7716, 0.908, 0.4175], ["O", 0.452, 0.7215, 0.323], ["O", 0.142, 0.2032, 0.6317], ["O", 0.2142, 0.2684, 0.5311], ["Ti", 0.9966, 0.3536, 0.6929], ["O", 0.4005, 0.9542, 0.5236], ["O", 0.4956, 0.6346, 0.7784], ["O", 0.0802, 0.6094, 0.4036], ["Ti", 0.7468, 0.4086, 0.463], ["Ti", 0.2353, 0.8332, 0.5734], ["O", 0.5174, 0.1342, 0.7526], ["O", 0.8133, 0.3093, 0.4274], ["O", 0.2728, 0.4261, 0.3433], ["Ti", 0.5367, 0.6035, 0.6044], ["Ti", 0.8042, 0.1919, 0.3762], ["O", 0.563, 0.0714, 0.6026], ["Ti", 0.31, 0.971, 0.4597], ["Ti", 0.4158, 0.333, 0.4932], ["Ti", 0.0225, 0.6964, 0.4451], ["O", 0.3977, 0.9267, 0.4104], ["Ti", 0.6523, 0.3928, 0.5751], ["Ti", 0.2431, 0.2343, 0.701], ["O", 0.3406, 0.7795, 0.8298], ["O", 0.708, 0.4093, 0.7522], ["O", 0.3722, 0.7748, 0.6018], ["Ti", 0.4244, 0.1213, 0.6147], ["Ti", 0.225, 0.4021, 0.5857], ["O", 0.596, 0.2983, 0.6462], ["O", 0.16, 0.8001, 0.4992], ["O", 0.8639, 0.6236, 0.6749], ["O", 0.4263, 0.3729, 0.7312], ["H", 0.8667, 0.3417, 0.1899], ["H", 0.1318, 0.6421, 0.2999], ["H", 0.1995, 0.1018, 0.2913], ["H", 0.2422, 0.3266, 0.3363], ["H", 0.281, 0.2386, 0.8412], ["H", 0.6411, 0.127, 0.856], ["H", 0.3866, 0.7644, 0.8602], ["H", 0.7259, 0.7708, 0.8937]]}, "definitions": "The barrier for holes is the channel's valence edge less the insulator's, and that for electrons is the insulator's conduction edge less the channel's. By our own rule, the glass's valence edge passes over one filled level for every 20 anions, which in oxides usually puts it 0.2 to 0.7 eV under the highest, and with nitrogen can put it further. Its conduction edge passes over up to as many empty levels that are spread over fewer than ten atoms.", "run_times": ["r²SCAN and HSE06 on the channel in our DFT code, 2 runs (3 to 12 atoms): 8 to 30 s each on 16 vCPUs (AMD EPYC, Intel Xeon).", "melt, quench and vibrations of the glass with PET-MAD, 6 runs (102 atoms): 1,871 to 3,181 s each on 4 vCPUs (AMD EPYC).", "r²SCAN relaxation of the glass in our DFT code, 6 runs (102 atoms): 281 to 571 s each on 16 vCPUs (AMD EPYC, Intel Xeon).", "levels of the glass in our DFT code, once with HSE06 and twice with dielectric-dependent PBE0, 6 runs (102 atoms): 290 to 470 s each on 16 vCPUs (AMD EPYC, Intel Xeon).", "melt and quench of the film with PET-MAD, 16 runs (126 atoms): 878 to 4,429 s each on 4 vCPUs (AMD EPYC, Intel Xeon).", "relaxation of the sheet on the film with PET-MAD and D3, 16 runs (162 atoms): 410 to 1,611 s each on 4 vCPUs (AMD EPYC, Intel Xeon).", "r²SCAN+rVV10 relaxation of the stack in our DFT code, 15 runs (162 atoms): 62 to 128 s each on 16 vCPUs (AMD EPYC, Intel Xeon).", "r²SCAN+rVV10 relaxation of the stack in our DFT code, with no result as it stopped with an error, 2 runs: 146 to 153 s each on 16 vCPUs (AMD EPYC)."]}